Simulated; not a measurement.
{"formula": "EuPdIn", "space_group": "Pnma", "property": "electric field gradients and quadrupole couplings", "method": {"name": "r²SCAN", "program": "our DFT code", "known_error": "In our tests on 74 crystals, none a known magnet or with a U, 83 quadrupole couplings lay typically 10% from the measured ones, but small ones can be far off, and in four salts with nearly degenerate d orbitals Fe's Mössbauer splittings were mostly 1.6 to 3 times too large."}, "notes": ["The gradients are for atoms at rest. Vzz is the tensor's principal value of largest size. A coupling is the size of eQVzz/h, for the isotope's tabulated quadrupole moment Q (Stone, IAEA, INDC(NDS)-0833, 2021).", "Spin–orbit coupling is left out, which can move the gradients at and beside Eu and In. In our tests it moved some heavy elements' by next to nothing, and Bi's in Bi₂Se₃ by over half.", "The gradient at Pd is what is left of large parts that cancel. In our repeats of gradients over 0.3 × 10²¹ V/m² that passed our other checks, our DFT code's and VASP's sizes differed by over a quarter at 3 of 36 sites of Pd and 12 of 55 of Pt.", "We haven't compared a gradient at Eu with measurement, so the known error doesn't cover it.", "The gradients are those of the magnetic state, whose order, uneven filling of the orbitals or slight distortion can give a site a gradient or an asymmetry that the structure's symmetry forbids. Where it makes a site's atoms differ, the largest is given. An NQR line leaves out the hyperfine field of that order, which would split it.", "The remaining notes are on the crystal's structure and ground state.", "r²SCAN puts Eu's filled 4f levels too high, which narrows the gap of a compound of divalent Eu or closes it, and its volume can be 5% too small.", "r²SCAN can choose the wrong magnetic order in a metal."], "caution": "Some of these results are doubtful; see the notes after them.", "structure": {"cell": {"a": 7.431, "b": 4.494, "c": 8.498}, "sites": [["Eu", "4c", 0.0364, 0.25, 0.1789], ["Pd", "4c", 0.2693, 0.25, 0.8763], ["In", "4c", 0.1443, 0.25, 0.5629]], "relaxed_in": "r²SCAN", "starting_structure": "a calculated one from the Materials Project"}, "values": {"sites": {"Eu": {"Vzz_1e21_V_per_m2": 6.52, "asymmetry": 0.18, "isotope": "151Eu", "quadrupole_coupling_size_MHz": 142, "highest_NQR_line_MHz": 42.4}, "Pd": {"Vzz_1e21_V_per_m2": 9.06, "asymmetry": 0.49, "isotope": "105Pd", "quadrupole_coupling_size_MHz": 145, "highest_NQR_line_MHz": 41.6}, "In": {"Vzz_1e21_V_per_m2": -8.3, "asymmetry": 0.08, "Vzz_axis": "at 34° to its shortest bond (to Pd)", "isotope": "115In", "quadrupole_coupling_size_MHz": 155, "highest_NQR_line_MHz": 25.8}}}, "ground_state": {"method": "r²SCAN", "program": "our DFT code", "energy_above_hull_meV_per_atom": 0, "magnetic_order": "antiferromagnetic"}, "notes_on_the_results": {"notes": ["Among the atoms of In, Vzz lies along 2 different directions.", "By Löwdin's projections, In's p orbital along the axis of Vzz holds 0.80 electrons, and the two across it 0.67 each on average. These counts move charge from anions to cations, so they compare only between sites with like neighbours, and to about 0.03 electron. In our tests an imbalance of under 0.2 electron followed the gradient poorly.", "At Eu and Pd, a coarser mesh of k-points may change the gradient by up to a quarter, or by 0.04 × 10²¹ V/m² where it is small."]}, "run_times": {"this_property": ["Our DFT code, r²SCAN single point with electric field gradients, 2 runs (24 atoms, spin-polarised): 93 s (160 k-points) and 3.2 min (336 k-points) on 16 vCPUs (AMD EPYC).", "Our DFT code, r²SCAN single point (24 atoms, 160 k-points, spin-polarised): 1.9 min on 16 vCPUs (AMD EPYC).", "Together these used 1.8 vCPU-hours."]}}